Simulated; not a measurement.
{"formula": "Ba3AsN", "space_group": "P6_3/mmc", "property": "relaxed structure and formation energy", "method": {"name": "r²SCAN+rVV10", "program": "dft", "known_error": "On compounds with a large volume per atom in our tests, it missed measured formation enthalpies by 0.06 eV per atom and volumes by 1.7% on average. Its competing phases and elements may have used any of our builds. Put on one zero, their energies agreed within 0.13 meV per atom in nine of ten, but about one magnetic run in fifty ended in another state."}, "notes": ["A learned potential took the relaxation's first steps, and DFT finished it. No distortion of lower symmetry was looked for, except any that an order of spins or orbitals brings, so the crystal may be unstable against one.", "The hull is built from a list of measured and predicted phases of these elements, in the same method. Most of those were relaxed by a learned potential and then loosely by DFT, which in a few left the potential's cell as it was.", "The formation energy is relative to bcc Ba, grey As and N₂ molecules."], "caution": "Some of these results are doubtful; see the notes after them.", "values": {"formation_energy_eV_per_atom": -1.068, "energy_above_hull_meV_per_atom": 0, "cohesive_energy_eV_per_atom": 3.98, "band_gap_eV": 1.06, "gap_is_direct": true, "least_direct_gap_eV": 1.06, "density_g_per_cm3": 5.58, "volume_Å3_per_atom": 29.8, "magnetic_order": "none", "dimensions_of_bonding": 3, "is_polar": false, "nearest_neighbours_Å": {"Ba–N": 2.64, "Ba–As": 3.63}, "neighbours": {"Ba": "2 N at 2.64 Å (76° apart), 8 Ba (2 at 3.60, 2 at 3.67 and 4 at 3.86 Å) and 4 As (2 at 3.63 and 2 at 3.89 Å) [BaN₂As₄ octahedron, uneven bonds, angles 76 to 114°]", "As": "12 Ba (6 at 3.63 and 6 at 3.89 Å)", "N": "6 Ba at 2.64 Å"}, "lowest_mixture_of_other_formulas": [{"formula": "Ba20As13", "space_group": "Fdd2", "share_of_atoms": 0.508, "formation_energy_eV_per_atom": -1.345, "structure_is_from": "the Materials Project"}, {"formula": "Ba12N7", "space_group": "P2/m", "share_of_atoms": 0.43, "formation_energy_eV_per_atom": -0.672, "structure_is_from": "our own calculations"}, {"formula": "BaN2", "space_group": "C2/c", "share_of_atoms": 0.062, "formation_energy_eV_per_atom": -0.758, "structure_is_from": "the Materials Project"}], "energy_above_that_mixture_meV_per_atom": -49}, "structure": {"cell": {"a": 7.27, "c": 6.51}, "sites": [["Ba", "6h", 0.8351, 0.6702, 0.25], ["As", "2c", "1/3", "2/3", 0.25], ["N", "2a", 0, 0, 0]], "relaxed_in": "r²SCAN+rVV10", "before_relaxation": {"source": "a calculated one from the Open Quantum Materials Database", "space_group": "P6_3/mmc", "cell": {"a": 7.395, "c": 6.619}, "sites": [["Ba", "6h", 0.8358, 0.6716, 0.25], ["As", "2c", "1/3", "2/3", 0.25], ["N", "2a", 0, 0, 0]]}}, "notes_on_the_results": {"notes": ["In a separate calculation of its elastic constants at 0 K, a strain lowered the structure's energy, so it came out mechanically unstable. These values are for it undistorted.", "Through its 4 As and 2 N, Ba shares faces with 8 Ba, edges with 4 Ba, and corners with 22 Ba (Ba–N/As–Ba 114 to 180°).", "Another structure of this formula, one built by analogy with a form of Ca₃AsN, in space group Pnma, lies 26 meV per atom above the crystal.", "The relaxed crystal is itself among the listed phases, one built by analogy with a form of Ba₃SbN.", "No moments survive from a start with parallel spins.", "The band gap is direct, at Γ.", "At its size, the gap in r²SCAN+rVV10 is typically 20 to 40% too narrow, by our tests, and can be under half the real one."]}, "run_times": {"relaxation_and_ground_state": ["The learned potential PET-MAD, first guess at the structure, which DFT may not use (10 atoms): 14 s on 4 vCPUs (AMD EPYC).", "r²SCAN+rVV10 single point, 2 runs (10 atoms): 11 s (150 k-points) and 15 s (4×4×4 k-mesh, spin-polarised) on 4 vCPUs (AMD EPYC).", "r²SCAN+rVV10 relaxation (10 atoms, 4×4×4 k-mesh, 5 steps): 16 s on 4 vCPUs (AMD EPYC).", "r²SCAN+rVV10 single point with band energies, 2 runs (10 atoms, 4×4×4 k-mesh): 10 s (bands at 3 k-points) and 15 s (bands at 40 k-points) on 4 vCPUs (AMD EPYC).", "Together these used 5.4 vCPU-minutes."]}}